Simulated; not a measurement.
{"formula": "Fe5Pt", "space_group": "Cmmm", "property": "optical response and colour of a metal", "method": {"name": "r²SCAN", "program": "dft", "known_error": "In our tests on 21 metals, its reflectance near 633 nm missed the measured one by 4 percentage points in the median, but by 19 to 28 in copper, TiN and AuAl₂, and in an earlier test by 38 in VN."}, "notes": ["The spectrum is that of independent particles, without local fields or spin–orbit coupling. The free electrons' damping isn't calculated, but taken as 0.1 eV. The transitions between bands are smeared by 0.1 eV, and their lifetimes, which would smooth peaks and dips, are left out.", "A reflectance is a flat surface's at normal incidence, and the colour is that of its mirror reflection in daylight. They and ε are means over polarisations. The film is free-standing and has that mean ε, and the sunlight is AM1.5G. The sphere is far smaller than the wavelength, and a value for a range is a mean over photon energy. The dip is the lowest clear local minimum from 390 to 750 nm, and its place is only rough.", "These are the figures of the magnetic order that is given, and can change much with that order. The plasma energy and colour can be far off if the moments are false.", "The lowest plasmon is taken as the first energy at which ε₁ rises through zero with an ε₂ under 2, or under 5 if that zero is sharp.", "The remaining notes are on the crystal's structure and ground state.", "r²SCAN can give a metal moments that are too large, or that the real one lacks, and can choose the wrong order."], "structure": {"cell": {"a": 4.123, "b": 8.865, "c": 4.116}, "sites": [["Fe", "2a", 0, 0, 0], ["Fe", "4i", 0, 0.3279, 0], ["Fe", "4j", 0, 0.17, 0.5], ["Pt", "2c", 0.5, 0, 0.5]], "relaxed_in": "r²SCAN", "starting_structure": "a calculated one from the Alexandria database"}, "values": {"unscreened_plasma_energy_of_free_electrons_eV": 6.27, "least_unscreened_plasma_energy_over_polarisations_eV": 6.14, "polarisation_of_plasmon_and_onset": "none, as they are those of the mean ε", "lowest_plasmon_eV": null, "interband_onset_eV": null, "reflectance_percent": {"450 nm": 51, "550 nm": 57, "633 nm": 59, "650 nm": 60}, "permittivity_at_633_nm": {"ε1": -5.5, "ε2": 20}, "dip_in_reflectance": {"wavelength_nm": 390, "reflectance_percent": 49}, "interband_ε2": {"0.5 eV": 55, "0.75 eV": 37, "1 eV": 27, "1.25 eV": 25, "1.5 eV": 23, "2 eV": 19, "3 eV": 14, "5 eV": 5.8}, "plasmonic_quality_−ε1/ε2_at_633_nm": 0.28, "colour_CIELAB": {"L*": 80, "a*": 1, "b*": 5, "C*": 5}, "sunlight_absorbed_by_an_opaque_piece_percent": 35, "daylight_through_a_10_nm_film_percent": 25, "width_of_hyperbolic_range_eV": 0.0, "absorption_of_a_small_sphere_in_water_um2_per_um3": {"400 to 700 nm": 16, "700 to 1350 nm": 4.9}, "mean_interband_ε2_from_800_to_2500_nm": 31}, "ground_state": {"method": "r²SCAN", "program": "dft", "energy_above_hull_meV_per_atom": 0, "magnetic_order": "ferromagnetic"}, "notes_on_the_results": {"notes": ["The free electrons' plasma energy is 6.27 eV (6.3 along a, 6.4 along b and 6.1 along c). The mean ε₁ first rises through zero at 8.16 eV, but with an ε₂ of 2.5 that is too damped to count as a plasmon. With such a loss a zero counts only if its width is under a fifth of its energy, and this one's width is 1.67 eV. The mean ε has no plasmon up to 24 eV.", "The mean ε₂ of the transitions between bands is already over 1 at 0.3 eV, the lowest energy that is looked at, so no onset is given.", "At 633 nm, depending on the polarisation, it reflects 58% along a, 58% along b and 62% along c, a contrast of 3 points by the unrounded values.", "The absorption of a small sphere of it in water has no strong, clear peak between 0.5 and 5 eV, but rises to 91 μm² per μm³ by 5 eV. The sphere's plasmon needs ε₁ near −3.5 and a small ε₂.", "From 3.08 eV to 3.34 eV, ε₁ is negative for one polarisation and positive for another. But to count as hyperbolic it has to be larger in size than ε₂ in both, and no such range is 0.05 eV wide. Within that stretch it comes nearest at 3.20 eV, where ε is −1.1 + 13i along a, 1.3 + 15i along b and −0.95 + 15i along c."]}, "run_times": {"this_property": ["r²SCAN single point with independent-particle optics (6 atoms, 1,152 k-points, 55 empty bands, spin-polarised): 23 min on 4 vCPUs (AMD EPYC)."]}}